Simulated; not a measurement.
{"formula": "Ba2Sr3Si4", "space_group": "P2_1/c", "property": "orbital make-up of the electronic states", "method": {"name": "r²SCAN, with Löwdin's projections of the states", "program": "our DFT code", "known_error": "In our tests on 61 crystals, our DFT code and VASP agreed within 0.05 eV on a centre and 1 point on a share nine times in ten, but another choice of orbitals often changes a share by 10 to 60% of itself, and typically moves a centre by 0.1 eV, or by 0.3 for an early metal's d and 0.7 for a metal's p."}, "notes": ["Our DFT code projects the states on free atoms' orbitals, made orthogonal by Löwdin's method, and our own script averages over energy, so counts and shares are approximate.", "A shell's centre is the mean energy of the middle 80% of its filled states, over all its element's atoms, and its marks are the means around their 10% and 90% points. Its count includes its share of the bonds, so a formally empty shell has one too.", "Energies are from the Fermi level, and states are counted down to −17 eV. A shell may have gaps between its marks, so its centre is a mean and needn't be a level. Weight in a distant band can pull a mark far out, and the centre too.", "Densities of states are of both spins, and are converged to about 5%, except beside narrow peaks and in dips. Those at the Fermi level are averaged over about 0.1 eV, so beside a steep edge they take in its tail.", "The rest of the states lies in shells that aren't named, such as most elements' outer s, or in no orbital, as between the atoms. Most metals' empty p shells aren't projected on, so their neighbours' counts and shares take in part of that weight.", "The empty d shells of Ba and Sr are projected on for the shares, and not for the counts.", "The d shells of Ba and Sr are wide enough to take in part of the neighbours' states, so their weight at the Fermi level can be too high.", "These states are calculated without spin–orbit coupling, which would split Ba 5p."], "caution": "The crystal's structure or ground state is in some doubt; see the notes after the results.", "values": {"filled_shells": {"Ba 5p": {"electrons_per_atom": 6.0, "centre_eV": -13.71, "lower_mark_eV": -13.9, "upper_mark_eV": -13.6}, "Si 3p": {"electrons_per_atom": 3.8, "centre_eV": -1.5, "lower_mark_eV": -4.0, "upper_mark_eV": -0.3}}, "states_at_the_fermi_level_per_eV_per_atom": 0.49, "mean_states_per_eV_per_atom_in_ranges_from_the_fermi_level": {"−1.5 to 0 eV": 0.71, "−0.3 to 0 eV": 0.93, "0 to 0.3 eV": 0.45, "0 to 1.5 eV": 0.42}, "shares_at_the_fermi_level_percent": {"Si 3p": 54, "Sr 4d": 24, "Ba 5d": 16, "the rest": 6}, "states_at_the_fermi_level_per_eV_per_atom_of_its_element": {"Ba 5d": 0.35, "Sr 4d": 0.36, "Si 3p": 0.6}}, "structure": {"cell": {"a": 8.716, "b": 8.439, "c": 8.197, "beta": 103.44}, "sites": [["Ba", "4e", 0.2985, 0.1779, 0.4018], ["Sr", "2a", 0, 0, 0], ["Sr", "4e", 0.2601, 0.6805, 0.2439], ["Si", "4e", 0.0022, 0.6017, 0.8981], ["Si", "4e", 0.4264, 0.5261, 0.6002]], "relaxed_in": "r²SCAN", "starting_structure": "a calculated one from the Alexandria database"}, "ground_state": {"method": "r²SCAN", "program": "our DFT code", "energy_above_hull_meV_per_atom": 27, "magnetic_order": "ferromagnetic", "kind_of_order_is_decided_in_this_method": false}, "notes_on_the_results": {"notes": ["Within 1.5 eV of the Fermi level the density of states, per eV and atom and averaged over about 0.1 eV, is highest (1.26) at the lower end of that range. Unaveraged, it is under 0.002, as in a gap or a very light band, from about +0.58 to +0.88 eV.", "The remaining notes are on the crystal's structure and ground state.", "DFT often gives a metal weak moments that the real one lacks, so this one's may not be real."]}, "run_times": {"this_property": ["Our DFT code, r²SCAN single point with density of states, 2 runs (18 atoms, 5×5×5 k-mesh, 576-point k-mesh for the density of states, spin-polarised): 3.1 to 3.6 min each on 16 vCPUs (AMD EPYC).", "Of these, the runs added for the analysis of the shells (methods run: r²SCAN) used 57 vCPU-minutes.", "Of these, the runs added for the analysis of the Fermi level (methods run: r²SCAN) used 50 vCPU-minutes.", "A calculation may also rest on runs that weren't added for it."]}}